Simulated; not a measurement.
{"formula": "TiFeSi2", "space_group": "Pbam", "property": "altermagnetism and spin splitting", "method": {"name": "r²SCAN", "program": "dft", "known_error": "Its classing of a given order agreed with a second analysis for all 137 antiferromagnets in our tests, so it is as sure as the calculated order and structure."}, "notes": ["The remaining notes are on the crystal's structure and ground state.", "r²SCAN can give a metal moments that are too large, or that the real one lacks, and can choose the wrong order."], "structure": {"cell": {"a": 8.588, "b": 9.379, "c": 7.628}, "sites": [["Ti", "4g", 0.1704, 0.1796, 0], ["Ti", "8i", 0.1709, 0.4554, 0.2378], ["Fe", "4e", 0, 0, 0.2451], ["Fe", "8i", 0.0859, 0.7496, 0.2492], ["Si", "4g", 0.0372, 0.6211, 0], ["Si", "4g", 0.1276, 0.8969, 0], ["Si", "4h", 0.0369, 0.6241, 0.5], ["Si", "4h", 0.1254, 0.9049, 0.5], ["Si", "8i", 0.1671, 0.1835, 0.3465]], "relaxed_in": "r²SCAN", "starting_structure": "a measured one from the Crystallography Open Database"}, "values": {"is_altermagnet": false, "largest_spin_moment_within_a_sphere_μB": 1.67, "best_other_order_less_best_altermagnet_meV_per_magnetic_atom": -25}, "ground_state": {"method": "r²SCAN", "program": "dft", "energy_above_hull_meV_per_atom": 0, "magnetic_order": "antiferromagnetic"}, "notes_on_the_results": {"notes": ["In the calculated order, spins are parallel out to 2.46 Å, and opposed in all of the Fe1–Fe1 pairs at 3.74 Å and in all of the Fe2–Fe2 pairs at 3.80 Å. An element's sites are numbered as they come in the structure. The real crystal's pattern can be another.", "It isn't an altermagnet, since an inversion takes one spin's atoms to the other's, which makes the two spins' bands the same at every k-point. Of the orders that were searched, the best altermagnet lies 25 meV per Fe higher. That compares the best order of each sort on the structure and k-points of the search's rougher runs, and so leaves out what each gains by relaxing."]}}